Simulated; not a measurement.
{"conductor": "VSi2 (C40)", "space_group": "P6_222 (180)", "shape": "a free-standing (0001) film", "atoms_in_the_bare_cut's_repeat": "VSi2", "nominal_thickness_nm_at_r²SCAN's_lattice": 0.21, "series": ["The (0001) films of VSi2 (C40)"], "about": "The ballistic conductance counts the channels that are open along the current, with the atoms at rest. It's the most that this perfect periodic structure could pass, with ideal contacts, and isn't a resistivity: a real line conducts far less once it's longer than a mean free path, and roughness can scatter its surface's states most.", "method": "Plane-wave PAW DFT in VASP, in r²SCAN, PBEsol and RPBE, at 450 eV, with the datasets Si and V_pv, about 15 Å of vacuum and no dipole correction. The structure is r²SCAN's, and in PBEsol and RPBE it's scaled evenly to that method's own bulk volume, without being relaxed again. The self-consistent run, which gives the work function, has a Gaussian smearing of 0.06 eV, and k-points that span 60 Å or more. In its fixed potential we took the bands and their slopes at 392 k-points in r²SCAN, on a mesh that is 3 times as fine near the Fermi level. Our own script then continued each level linearly across its cell of that mesh, found the chemical potential at 300 K, and averaged the number of open channels over the electrons' energies. The bulk's values are calculated likewise, along the same direction. The nominal thickness is that of a layer that holds the conductor's atoms at the bulk's mean volume for an atom. The excess energy is at 0 K, over as much of the bulk crystal as its atoms make. 1 fΩ m² is 10⁻¹⁵ Ω m², and one quantum is 77.5 µS.", "structure_found_by": "It's a flat cut through the crystal. It keeps r²SCAN's bulk lattice along its plane, in the shortest repeat. PBEsol relaxed all its atoms, both as cut and from a shaken start with no symmetry. The shaken one ended no lower, to within 4 meV, so r²SCAN then relaxed the other. Longer repeats and other packings weren't searched, so it needn't be the lowest form, and a real film might reconstruct or break up. r²SCAN's relaxation has 0.1 eV of smearing, and k-points that span 40 Å or more. With those it also tried a start with parallel moments. The cell is 0.920 eV lower with moments, so it was relaxed again with them, and the other methods start from those. Each method's final run also started from larger moments, whose state is taken, with no further relaxation, if it's over 3 meV lower. Another magnetic order may be lower still.", "tests": "Our sums gave free electrons' exact conductance within 1% in one, two and three dimensions, but they can miscount at a node or a small gap, usually upwards, unless the mesh there is very fine. Several metals' bulk conductances are within about 1% of those that a second code, our DFT code, gave by another method, and CoSi's and CuAl2's within 3%. A finer mesh moved most tested bulks' by at most about 1%. In seven films, of Cu, Ru, Mo, NiAl, MoP, CoSi and NbAs, a cutoff of 600 eV, 5 Å more vacuum, denser k-points or a finer mesh for the bands moved r²SCAN's conductance by at most 1.1%, its excess energy by 0.4% and its work function by 0.03 eV (0.7%). ", "lab_check": "The conductance hasn't been checked against measurements. The work functions missed our check, on 24 clean faces of ten elements, in films of 1.5 nm or more, against Derry, Kern and Worth's recommended values (as arXiv:1902.07811 quotes them). On average r²SCAN's were 0.28 eV (5.9%) off, PBEsol's 0.20 eV (4.2%) and RPBE's 0.41 eV (8.7%), mostly too low, where our mark was 5%. Their changes between faces were 38 to 43% off, against a mark of 35%, though about 89% had the right sign.", "doubts": ["Some of these results are doubtful; see the notes after them."], "results": {"r²SCAN": {"ballistic_conductance_along": {"[11-20]": {"in_quanta_of_2e2_over_h_per_nm_of_width": 3.97, "per_area_of_the_cross_section_per_fOhm_m2": 1.46, "the_bulk's_per_fOhm_m2": 0.408, "over_the_bulk's": 3.58, "quanta_with_the_chemical_potential_shifted_by_eV": {"-0.2": 4.01, "-0.1": 3.83, "+0.1": 4.08, "+0.2": 4.21}, "percent_in_the_up_spin": 40, "conductivity_over_the_bulk's_if_all_states_had_one_lifetime": 13.8}, "[10-10]": {"in_quanta_of_2e2_over_h_per_nm_of_width": 3.93, "per_area_of_the_cross_section_per_fOhm_m2": 1.44, "the_bulk's_per_fOhm_m2": 0.402, "over_the_bulk's": 3.59, "quanta_with_the_chemical_potential_shifted_by_eV": {"-0.2": 3.99, "-0.1": 3.82, "+0.1": 4.0, "+0.2": 4.12}, "percent_in_the_up_spin": 39, "conductivity_over_the_bulk's_if_all_states_had_one_lifetime": 13.8}}, "density_of_states_at_the_chemical_potential_per_eV_and_atom_of_the_conductor": 0.664, "the_bulk's_density_of_states": 0.635, "work_function_eV": 4.67, "excess_energy_eV_per_atom": 1.468, "excess_energy_per_nominal_surface_J_m2": 1.98, "moments_in_the_atoms'_spheres_muB": {"least": -0.02, "most": 2.7, "sum": 2.66}}, "PBEsol": {"lengths_scaled_by": 0.9987, "ballistic_conductance_along": {"[11-20]": {"in_quanta_of_2e2_over_h_per_nm_of_width": 3.35, "per_area_of_the_cross_section_per_fOhm_m2": 1.23, "the_bulk's_per_fOhm_m2": 0.43, "over_the_bulk's": 2.87, "quanta_with_the_chemical_potential_shifted_by_eV": {"-0.2": 4.54, "-0.1": 4.36, "+0.1": 3.31, "+0.2": 3.46}, "percent_in_the_up_spin": 48, "conductivity_over_the_bulk's_if_all_states_had_one_lifetime": 8.64}, "[10-10]": {"in_quanta_of_2e2_over_h_per_nm_of_width": 3.28, "per_area_of_the_cross_section_per_fOhm_m2": 1.21, "the_bulk's_per_fOhm_m2": 0.424, "over_the_bulk's": 2.85, "quanta_with_the_chemical_potential_shifted_by_eV": {"-0.2": 4.54, "-0.1": 4.25, "+0.1": 3.24, "+0.2": 3.4}, "percent_in_the_up_spin": 49, "conductivity_over_the_bulk's_if_all_states_had_one_lifetime": 8.64}}, "density_of_states_at_the_chemical_potential_per_eV_and_atom_of_the_conductor": 1.19, "the_bulk's_density_of_states": 0.719, "work_function_eV": 4.73, "excess_energy_eV_per_atom": 1.72, "excess_energy_per_nominal_surface_J_m2": 2.33, "moments_in_the_atoms'_spheres_muB": {"least": -0.01, "most": 2.35, "sum": 2.33}}, "RPBE": {"lengths_scaled_by": 1.0118, "ballistic_conductance_along": {"[11-20]": {"in_quanta_of_2e2_over_h_per_nm_of_width": 3.71, "per_area_of_the_cross_section_per_fOhm_m2": 1.35, "the_bulk's_per_fOhm_m2": 0.417, "over_the_bulk's": 3.23, "quanta_with_the_chemical_potential_shifted_by_eV": {"-0.2": 4.67, "-0.1": 4.03, "+0.1": 3.5, "+0.2": 3.47}, "percent_in_the_up_spin": 44, "conductivity_over_the_bulk's_if_all_states_had_one_lifetime": 11.2}, "[10-10]": {"in_quanta_of_2e2_over_h_per_nm_of_width": 3.63, "per_area_of_the_cross_section_per_fOhm_m2": 1.32, "the_bulk's_per_fOhm_m2": 0.41, "over_the_bulk's": 3.22, "quanta_with_the_chemical_potential_shifted_by_eV": {"-0.2": 4.7, "-0.1": 4.01, "+0.1": 3.38, "+0.2": 3.35}, "percent_in_the_up_spin": 45, "conductivity_over_the_bulk's_if_all_states_had_one_lifetime": 11.2}}, "density_of_states_at_the_chemical_potential_per_eV_and_atom_of_the_conductor": 0.835, "the_bulk's_density_of_states": 0.732, "work_function_eV": 4.58, "excess_energy_eV_per_atom": 1.395, "excess_energy_per_nominal_surface_J_m2": 1.84, "moments_in_the_atoms'_spheres_muB": {"least": -0.01, "most": 2.54, "sum": 2.52}}}, "agreement_on_the_conductance_per_area": {"[11-20]": {"range_across_methods_as_percent_of_their_mean": 17, "it_is": "above the bulk's in every method"}, "[10-10]": {"range_across_methods_as_percent_of_their_mean": 18, "it_is": "above the bulk's in every method"}}, "inside_the_film": {"about": "In r²SCAN. The shares of the conductance along [11-20] weigh each state by its projections on the atoms' spheres, which favour d orbitals.", "layers": 1, "percent_of_the_conductance_by_layer_from_the_top": [["VSi2", 100.0]]}, "structure_in_r²SCAN": {"repeat_A": [[4.5326, 0.0, 0.0], [2.2663, 3.9254, 0.0]], "currents'_directions": {"[11-20]": [1.0, 0.0, 0.0], "[10-10]": [0.866, -0.5, 0.0]}, "atoms_A": [["Si", 3.399, 3.271, 7.5], ["Si", 5.666, 4.58, 7.5], ["V", 1.133, 1.963, 7.5]], "their_moments_muB": [-0.01, -0.01, 2.76]}, "notes_on_the_results": {"doubts": ["It has moments in r²SCAN, unlike the bulk in these runs. r²SCAN tends to overestimate a metal's moments, so they may be too large or spurious."]}, "run_times": ["r²SCAN relaxation of a bulk crystal, in VASP, 2 runs (9 atoms): 75 to 182 s each on 16 vCPUs (AMD EPYC, Intel Xeon).", "r²SCAN bands of a bulk crystal, in VASP (9 atoms): 498 s on 32 vCPUs (AMD EPYC).", "PBEsol relaxation of a bulk crystal, in VASP, 2 runs (9 atoms): 41 to 96 s each on 16 vCPUs (AMD EPYC).", "PBEsol bands of a bulk crystal, in VASP (9 atoms): 171 s on 32 vCPUs (AMD EPYC).", "RPBE relaxation of a bulk crystal, in VASP, 2 runs (9 atoms): 20 to 122 s each on 16 vCPUs (AMD EPYC, Intel Xeon).", "RPBE bands of a bulk crystal, in VASP (9 atoms): 220 s on 32 vCPUs (AMD EPYC).", "PBEsol relaxation of a film, in VASP, 2 runs (3 atoms): 26 to 72 s each on 16 vCPUs (AMD EPYC).", "r²SCAN relaxation of a film, in VASP, 2 runs (3 atoms): 31 to 135 s each on 16 vCPUs (AMD EPYC, Intel Xeon).", "r²SCAN single point of a film, in VASP, 2 runs (3 atoms): 140 to 1,074 s each on 16 vCPUs (AMD EPYC).", "r²SCAN bands of a film, in VASP (3 atoms): 1,150 s on 16 vCPUs (Intel Xeon).", "r²SCAN single point of a bulk crystal, in VASP (9 atoms): 181 s on 16 vCPUs (AMD EPYC).", "PBEsol bands of a film, in VASP (3 atoms): 429 s on 16 vCPUs (AMD EPYC).", "PBEsol single point of a film, in VASP (3 atoms): 79 s on 16 vCPUs (AMD EPYC).", "PBEsol single point of a bulk crystal, in VASP (9 atoms): 67 s on 16 vCPUs (AMD EPYC).", "RPBE bands of a film, in VASP (3 atoms): 733 s on 16 vCPUs (AMD EPYC).", "RPBE single point of a film, in VASP (3 atoms): 47 s on 16 vCPUs (AMD EPYC).", "RPBE single point of a bulk crystal, in VASP (9 atoms): 120 s on 16 vCPUs (Intel Xeon)."]}